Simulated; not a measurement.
{"formula": "Ni3(P2O7)2", "space_group": "P1", "property": "refractive index and optical absorption", "method": {"name": "r²SCAN+U by independent particles, moved to HSE06's gap, without excitons, local fields, phonons or spin–orbit coupling", "program": "dft", "known_error": "We have no test on magnets, and in our tests on 54 other crystals with direct gaps over 1.2 eV, it missed the refractive index measured below the gap by 3% on average."}, "notes": ["HSE06 can hold up moments and open a false gap in a compound that is really a metal, as many with one d electron or a mixed valence are.", "The onsets share the error of HSE06's gap. In our tests on 44 magnetic insulators of 3d metals, HSE06 missed the measured gap, mostly an edge of absorption, by 0.7 eV on average, and was usually too wide.", "The remaining notes are on the crystal's structure and ground state.", "In our tests on oxides, the gap in r²SCAN with a U missed measured ones by 0.5 eV on average, and was about as often too wide as too narrow.", "r²SCAN+U can choose the wrong magnetic order, or give one to a crystal that really has none."], "caution": "Some of these results are doubtful; see the notes after them.", "structure": {"cell": {"a": 6.26, "b": 8.328, "c": 9.761, "alpha": 108.77, "beta": 92.19, "gamma": 91.98}, "sites": [["Ni", "1a", 0, 0, 0], ["Ni", "1a", 0.0432, 0.9756, 0.424], ["Ni", "1a", 0.3591, 0.3753, 0.5539], ["Ni", "1a", 0.657, 0.784, 0.6916], ["Ni", "1a", 0.7044, 0.7516, 0.1156], ["Ni", "1a", 0.8491, 0.3741, 0.0567], ["P", "1a", 0.0728, 0.32, 0.336], ["P", "1a", 0.168, 0.7005, 0.7589], ["P", "1a", 0.1909, 0.6715, 0.058], ["P", "1a", 0.512, 0.0739, 0.0563], ["P", "1a", 0.5276, 0.0531, 0.361], ["P", "1a", 0.6358, 0.4318, 0.7758], ["P", "1a", 0.8278, 0.6258, 0.3754], ["P", "1a", 0.8751, 0.1298, 0.7383], ["O", "1a", 0.008, 0.2303, 0.1775], ["O", "1a", 0.0217, 0.8069, 0.099], ["O", "1a", 0.0317, 0.7399, 0.4034], ["O", "1a", 0.0465, 0.0543, 0.6366], ["O", "1a", 0.0754, 0.21, 0.4352], ["O", "1a", 0.1133, 0.5004, 0.0648], ["O", "1a", 0.146, 0.5362, 0.6328], ["O", "1a", 0.2448, 0.648, 0.8928], ["O", "1a", 0.2924, 0.4152, 0.3737], ["O", "1a", 0.306, 0.0075, 0.966], ["O", "1a", 0.3465, 0.8023, 0.7151], ["O", "1a", 0.3502, 0.9545, 0.4021], ["O", "1a", 0.4007, 0.7284, 0.1401], ["O", "1a", 0.4195, 0.3311, 0.7315], ["O", "1a", 0.448, 0.0901, 0.2158], ["O", "1a", 0.5765, 0.2292, 0.4697], ["O", "1a", 0.5861, 0.2454, 0.0495], ["O", "1a", 0.6313, 0.5468, 0.6824], ["O", "1a", 0.657, 0.6976, 0.4772], ["O", "1a", 0.6696, 0.0217, 0.7087], ["O", "1a", 0.6849, 0.9409, 0.0153], ["O", "1a", 0.6926, 0.5165, 0.9364], ["O", "1a", 0.7327, 0.9551, 0.3234], ["O", "1a", 0.7507, 0.5741, 0.214], ["O", "1a", 0.8265, 0.3089, 0.721], ["O", "1a", 0.8903, 0.4499, 0.3927], ["O", "1a", 0.9542, 0.1768, 0.8992], ["O", "1a", 0.9659, 0.7969, 0.7952]], "relaxed_in": "r²SCAN+U (U = 2.4 eV on Ni)", "starting_structure": "a calculated one from the Alexandria database"}, "values": {"refractive_index_at_long_wavelengths": 2.76, "electronic_permittivity": 7.6, "refractive_index_at_589_nm": 1.64, "refractive_index_at_589_nm_by_polarisation": {"at 40° from b": 1.0, "at 53° from c": 1.65, "at 39° from c": 2.13}, "birefringence_at_long_wavelengths": 0.907, "birefringence_at_589_nm": 1.122, "abbe_number": null, "onset_of_direct_absorption_at_1_per_μm_eV": 0.84, "onset_above_band_gap_eV": 0.1, "onset_of_direct_absorption_at_10_per_μm_eV": 0.85, "direct_absorption_at_589_nm_per_μm": 14, "efficiency_of_an_ideal_solar_cell_0.5_μm_thick_by_direct_absorption_percent": 22.3}, "ground_state": {"method": "r²SCAN+U", "program": "dft", "energy_above_hull_meV_per_atom": 125, "magnetic_order": "antiferromagnetic"}, "notes_on_the_results": {"notes": ["Every transition is moved up by 0.65 eV, which makes the least direct gap 0.84 eV, as in HSE06. The band gap in HSE06 is 0.74 eV, and without phonons nothing is absorbed between the two.", "The transition across r²SCAN+U's least direct gap is weak: its Kane energy 2|p|²/m is 0.01 eV, as a mean over polarisations. No transition at that point up to 3.0 eV higher has a mean Kane energy of 1 eV. But absorption is strong just above that gap, so the transition across the least direct gap doesn't describe the edge.", "Up to 8 eV, the mean ε₂, smoothed by 0.1 eV, has peaks of 11 at 1.0 eV, 0.82 at 4.0 eV and 0.86 at 5.0 eV.", "Light of 589 nm lies above the direct gap, so the index there is the real part of a complex one, which we haven't tested and which can change fast with the wavelength. The mean index rises by 0.2351 from 656 to 486 nm, for an Abbe number of 2.7, which doesn't count, since the crystal absorbs at or near those wavelengths.", "Sunlight (AM1.5G) offers 58.1 mA/cm² above the band gap of 0.74 eV, of which a film 500 nm thick on a mirror, with no reflection at its front, absorbs 52.4 by direct transitions. With only the radiative loss of a perfect absorber with that gap, a film's efficiency would be 22.3%. That is as uncertain as the absorption near the edge.", "The shift exceeds the gap that it corrects, so the strength of the absorption near the edge is uncertain. Where that absorption is strong, the index is uncertain too, even at long wavelengths. In a magnet one shift for all transitions is crude, and those within an ion's own shell, which colour many such crystals, are missing.", "The remaining notes are on the crystal's structure and ground state.", "The crystal's relaxation began in space group P-1 with 42 atoms in the primitive cell, and didn't keep that symmetry."]}, "run_times": {"this_property": ["HSE06 single point with band energies, 3 runs (84 atoms, 6 k-points, spin-polarised): from 6.3 min to 7.6 min (both of those: bands at 3 k-points) on 32 vCPUs (Intel Xeon), summing to 20 min.", "PBEsol+U single point, 2 runs (84 atoms, 4 k-points, spin-polarised): 15 to 50 s each on 16 vCPUs.", "PBEsol+U search for the lowest filling of the orbitals (84 atoms, 4 k-points, spin-polarised, light settings): 4.0 min on 16 vCPUs (Intel Xeon).", "r²SCAN+U single point with independent-particle optics (84 atoms, 120 k-points, 596 bands, k·p interpolation between the k-points, spin-polarised): 47 min on 32 vCPUs (Intel Xeon).", "r²SCAN+U single point with independent-particle optics (84 atoms, 120 k-points, 1 k-point for the optics, 153 empty bands, spin-polarised): 77 min on 32 vCPUs (Intel Xeon).", "Together these used 78 vCPU-hours."]}}